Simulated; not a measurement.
{"formula": "MnCr3Se8", "space_group": "R-3m", "property": "phonon spectrum", "method": {"name": "harmonic phonons by finite displacements in r²SCAN+rVV10", "program": "Our DFT code for the forces and phonopy 4.13 for the interpolation, with our own scripts for the force constants and sums", "known_error": "In our tests of r²SCAN, 11 of 136 crystals with a measured structure had an imaginary mode, and in 7 crystals whose lowest mode was at 20i to 73i cm⁻¹, VASP's lay within 9 cm⁻¹ of it."}, "notes": ["The force constants are from frozen waves at 4 distinct wavevectors, on a superlattice that is at least 13 Å across.", "The electrons are smeared by 0.15 eV, which weakens any anomaly that comes from the Fermi surface.", "The zone's boundary is listed only where a wave doubles the cell.", "The k-points can move a metal's low modes far: in our tests a denser mesh raised one by half in one metal, and made a large imaginary one real in another.", "The dispersion's lines are in the reciprocal axes of the conventional cell, and run from Γ up to the wave that doubles the primitive cell. A point with * is interpolated, which is least sure for the lowest branches, and can make a real mode imaginary.", "A negative frequency is an imaginary one.", "Wavevectors q are in the reciprocal axes of the conventional cell.", "The remaining notes are on the crystal's structure and ground state.", "Without a U, r²SCAN+rVV10 can turn an insulating sulfide or selenide with moments into a metal, as r²SCAN did GaV₄S₈ in our tests, though most such metals had no gap in HSE06 either.", "r²SCAN+rVV10 can give a metal moments that are too large, or that the real one lacks, and can choose the wrong order."], "caution": "Some of these results are doubtful; see the notes after them.", "structure": {"cell": {"a": 6.996, "c": 17.805}, "sites": [["Mn", "3a", 0, 0, 0], ["Cr", "9e", 0.5, 0, 0], ["Se", "6c", 0, 0, 0.2517], ["Se", "18h", 0.1655, 0.8345, 0.0812]], "relaxed_in": "r²SCAN+rVV10", "starting_structure": "a calculated one from the Alexandria database"}, "values": {"has_imaginary_modes": true, "most_imaginary_frequency_cm-1": -53, "most_imaginary_at": "q = (0, 0, 3/2)", "highest_frequency_cm-1": 272, "optical_frequencies_at_gamma_cm-1": [58, 82, 82, 99, 99, 109, 110, 129, 129, 142, 142, 144, 144, 148, 157, 158, 158, 173, 181, 181, 189, 210, 210, 216, 216, 222, 225, 225, 228, 256, 265, 265, 265], "frequencies_at_zone_boundary_cm-1": {"q = (0, 0, 3/2)": [-53, 19, 19, 58, 67, 67, 96, 96, 106, 113, 120, 120, 141, 141, 143, 143, 148, 163, 163, 163, 172, 176, 177, 177, 208, 208, 216, 216, 219, 219, 226, 230, 259, 267, 267, 272], "q = (1/2, 0, 1/2)": [26, 53, 54, 63, 65, 80, 86, 92, 96, 104, 105, 110, 144, 146, 151, 156, 157, 158, 160, 161, 165, 170, 171, 172, 208, 218, 221, 222, 233, 240, 240, 247, 249, 250, 260, 261], "q = (0, 1/2, 1)": [58, 59, 63, 66, 66, 76, 79, 86, 89, 99, 102, 112, 145, 146, 151, 155, 155, 157, 158, 162, 163, 169, 171, 174, 213, 218, 224, 226, 235, 240, 244, 247, 248, 251, 259, 259]}, "dispersion_cm-1": {"(ζ, 0, 0)": {"ζ = 0": [0, 0, 0, 58, 82, 82, 99, 99, 109, 110, 129, 129, 142, 142, 144, 144, 148, 157, 158, 158, 173, 181, 181, 189, 210, 210, 216, 216, 222, 225, 225, 228, 256, 265, 265, 265], "ζ = 3/4*": [4, 40, 43, 56, 72, 76, 89, 90, 102, 103, 112, 115, 143, 146, 147, 149, 151, 162, 162, 163, 168, 173, 175, 175, 209, 217, 220, 222, 222, 229, 231, 234, 256, 262, 265, 267], "ζ = 1*": [-36, 16, 16, 49, 71, 71, 97, 97, 106, 111, 122, 122, 141, 141, 144, 144, 148, 162, 162, 162, 172, 178, 178, 180, 209, 209, 216, 216, 220, 220, 225, 229, 259, 267, 267, 270], "ζ = 3/2": [58, 59, 63, 66, 66, 76, 79, 86, 89, 99, 102, 112, 145, 146, 151, 155, 155, 157, 158, 162, 163, 169, 171, 174, 213, 218, 224, 226, 235, 240, 244, 247, 248, 251, 259, 259]}, "(ζ, ζ, 0)": {"ζ = 0": [0, 0, 0, 58, 82, 82, 99, 99, 109, 110, 129, 129, 142, 142, 144, 144, 148, 157, 158, 158, 173, 181, 181, 189, 210, 210, 216, 216, 222, 225, 225, 228, 256, 265, 265, 265], "ζ = 1/3*": [55, 61, 64, 68, 72, 74, 77, 79, 95, 97, 103, 103, 147, 147, 147, 158, 158, 159, 161, 164, 164, 168, 169, 171, 210, 219, 220, 229, 239, 241, 245, 247, 249, 252, 253, 258], "ζ = 1/2": [58, 59, 63, 66, 66, 76, 79, 86, 89, 99, 102, 112, 145, 146, 151, 155, 155, 157, 158, 162, 163, 169, 171, 174, 213, 218, 224, 226, 235, 240, 244, 247, 248, 251, 259, 259]}, "(0, 0, ζ)": {"ζ = 0": [0, 0, 0, 58, 82, 82, 99, 99, 109, 110, 129, 129, 142, 142, 144, 144, 148, 157, 158, 158, 173, 181, 181, 189, 210, 210, 216, 216, 222, 225, 225, 228, 256, 265, 265, 265], "ζ = 3/4*": [13, 13, 14, 40, 75, 75, 98, 98, 107, 110, 124, 124, 142, 142, 144, 144, 148, 161, 161, 161, 172, 179, 179, 183, 210, 210, 216, 216, 222, 222, 224, 229, 258, 266, 266, 268], "ζ = 3/2": [-53, 19, 19, 58, 67, 67, 96, 96, 106, 113, 120, 120, 141, 141, 143, 143, 148, 163, 163, 163, 172, 176, 177, 177, 208, 208, 216, 216, 219, 219, 226, 230, 259, 267, 267, 272]}}, "density_of_states": {"bin_width_cm-1": 20, "percent_of_modes": [0, 2, 5, 9, 9, 7, 0, 17, 16, 0, 7, 12, 10, 5], "percent_imaginary": 0.2}, "mean_frequency_cm-1": null, "zero_point_energy_meV_per_atom": null, "vibrational_entropy_J_per_K_mol_atoms": null, "isochoric_heat_capacity_J_per_K_mol_atoms": null}, "ground_state": {"method": "r²SCAN+rVV10", "program": "our DFT code", "energy_above_hull_meV_per_atom": 35, "magnetic_order": "ferromagnetic"}, "notes_on_the_results": {"notes": ["The imaginary modes weren't calculated again with more k-points, although too few can make one where the bands are steep.", "There are imaginary modes at 1 of the 4 wavevectors that were calculated. The lowest calculated mode is 53i cm⁻¹ at q = (0, 0, 3/2). It has 62% of its kinetic energy on Se and 38% on Cr. So in r²SCAN the crystal would distort at 0 K, but that functional can invent such a mode in a magnetic metal. In our test it gave a stable ferromagnet (hcp Co) a mode of about 250i cm⁻¹ in two codes, where PBEsol has a real one at 266 cm⁻¹.", "The sums over the modes don't count as values, since they need every mode to be real. With every imaginary mode, which is 0.2% of all, taken as a real one of the same size, the sums over the zone give a mean frequency of 158 cm⁻¹, a zero-point energy of 29.4 meV per atom, and at 298 K an entropy of 35.4 and a heat capacity of 23.6 J/(K·mol of atoms). The lowest gap in the spectrum runs from 129 to 141 cm⁻¹.", "The forces are those of its calculated ferromagnetic order at 0 K."]}, "run_times": {"this_property": ["Our DFT code, r²SCAN+rVV10 single point, 41 runs (spin-polarised): from 36 s (12 atoms, 8×8×8 k-mesh) to 13 min (24 atoms, 256 k-points) on 16 vCPUs, summing to 4.2 h.", "phonopy, phonon spectrum and thermal properties from given force constants (12 atoms): 2 s on 4 vCPUs (AMD EPYC).", "phonopy, phonon density of states from given force constants (12 atoms): 2 s on 4 vCPUs (Intel Xeon).", "phonopy, phonon dispersion from given force constants (12 atoms): 2 s on 4 vCPUs (AMD EPYC).", "Together these used 67 vCPU-hours."]}}